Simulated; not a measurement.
{"formula": "Sr4Zr3O10", "space_group": "Pbca", "property": "orbital make-up of the electronic states", "method": {"name": "r²SCAN, with Löwdin's projections of the states", "program": "our DFT code", "known_error": "In our tests on 61 crystals, our DFT code and VASP agreed within 0.05 eV on a centre and 1 point on a share nine times in ten, but another choice of orbitals often changes a share by 10 to 60% of itself, and typically moves a centre by 0.1 eV, or by 0.3 for an early metal's d and 0.7 for a metal's p."}, "notes": ["Our DFT code projects the states on free atoms' orbitals, made orthogonal by Löwdin's method, and our own script averages over energy, so counts and shares are approximate.", "A shell's centre is the mean energy of the middle 80% of its filled states, over all its element's atoms, and its marks are the means around their 10% and 90% points. Its count includes its share of the bonds, so a formally empty shell has one too.", "What a shell has below the lowest energy that is counted, as in the 2s bands of N, O and F, is left out, so its count can be short.", "Energies are from the valence-band top, and states are counted down to −12 eV. A shell may have gaps between its marks, so its centre is a mean and needn't be a level. Weight in a distant band can pull a mark far out, and the centre too.", "The shares of the highest filled and the lowest empty state are means over any states that are degenerate with them. Those within 0.3 eV can differ, since a flatter band nearby can outweigh that state.", "The rest of the states lies in shells that aren't named, such as most elements' outer s, or in no orbital, as between the atoms. Most metals' empty p shells aren't projected on, so their neighbours' counts and shares take in part of that weight.", "The empty d shell of Sr is projected on for the shares, and not for the counts.", "The d shell of Sr is wide enough to take in part of the neighbours' states, so its weight in the filled states can be too high.", "The remaining notes are on the crystal's structure and ground state.", "The gap in r²SCAN is typically 20 to 30% too narrow, by our tests."], "caution": "The crystal's structure or ground state is in some doubt; see the notes after the results.", "values": {"filled_shells": {"Zr 4d": {"electrons_per_atom": 1.8, "centre_eV": -2.55, "lower_mark_eV": -3.4, "upper_mark_eV": -1.3}, "O 2p": {"electrons_per_atom": 5.1, "centre_eV": -1.43, "lower_mark_eV": -3.0, "upper_mark_eV": -0.3}}, "shares_within_0.3_eV_of_the_valence_band_top_percent": {"O 2p": 95, "Sr 4d": 3, "the rest": 2}, "shares_within_0.3_eV_of_the_conduction_band_bottom_percent": {"Zr 4d": 86, "Sr 4d": 9, "O 2p": 4, "the rest": 1}, "shares_of_the_highest_filled_state_percent": {"O 2p": 96, "Sr 4d": 2, "the rest": 2}, "shares_of_the_lowest_empty_state_percent": {"Zr 4d": 87, "Sr 4d": 10, "O 2p": 2, "the rest": 1}}, "structure": {"cell": {"a": 5.817, "b": 5.832, "c": 29.125}, "sites": [["Sr", "8c", 0.0047, 0.0291, 0.4299], ["Sr", "8c", 0.0099, 0.5289, 0.794], ["Zr", "4a", 0, 0, 0], ["Zr", "8c", 0.0014, -0.0013, 0.1417], ["O", "8c", 0.0629, 0.5197, 0.288], ["O", "8c", 0.0717, 0.5177, 0.5704], ["O", "8c", 0.2133, 0.7132, 0.9894], ["O", "8c", 0.2137, 0.7138, 0.1506], ["O", "8c", 0.2149, 0.7146, 0.8689]], "relaxed_in": "r²SCAN", "starting_structure": "a calculated one from the Materials Project"}, "ground_state": {"method": "r²SCAN", "program": "our DFT code", "energy_above_hull_meV_per_atom": 5, "magnetic_order": "none"}, "notes_on_the_results": {"notes": ["The remaining notes are on the crystal's structure and ground state.", "Learned potentials relaxed some other structures of this formula and put them higher, and DFT didn't calculate them, so one may still be lower."]}, "run_times": {"this_property": ["Our DFT code, r²SCAN single point with density of states, 2 runs (68 atoms, 75 k-points, 300-point k-mesh for the density of states): 7.9 to 8.3 min each on 16 vCPUs (AMD EPYC).", "Of these, the runs added for the analysis of the shells (methods run: r²SCAN) used 2.2 vCPU-hours.", "Of these, the runs added for the analysis of the band edges (methods run: r²SCAN) used 2.1 vCPU-hours.", "A calculation may also rest on runs that weren't added for it."]}}